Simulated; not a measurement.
{"formula": "MoSe2", "space_group": "P6_3/mmc", "property": "the paramagnet's gap, local moments and mass enhancement, from its d electrons' repulsion", "method": {"name": "DFT+DMFT, starting from the crystal as relaxed in r²SCAN+rVV10", "program": "w2dynamics 1.1.5; Quantum ESPRESSO 7.5; TRIQS 4.0.2", "settings": {"double_counting": "fixed", "kelvin": 600, "anion_u": true}, "run_in": "r²SCAN+DMFT at 600 K with a fixed double counting", "by_quantity": ["band gap: r²SCAN+DMFT at 600 K with a fixed double counting, paramagnetic"], "in_general": "Dynamical mean-field theory solves open d shells' density–density repulsion by quantum Monte Carlo, without magnetic order, spin–orbit coupling or correlations between atoms. It starts from DFT, with a fixed U lowering anions' p levels. U is from linear response (±0.5 eV), and J 70% of the atom's. Gaps are mostly within 1 eV of measurement (Fe₂O₃'s is nearly doubled), γ within about threefold. Some Mott insulators stay metallic. Its bands are r²SCAN's, or PBEsol's if that loop fails, lets a d count run away or loses a high spin. In our tests its gaps on r²SCAN's and PBEsol's bands differed by up to about 0.8 eV, either way. On r²SCAN's its γ was lower in 9 of 10 metals, typically by 15%, and so further below measurement in 8. On r²SCAN's bands over a third of the high-spin oxides of Mn, Fe and Co didn't settle, and so got no values. On PBEsol's, the fluoride MnF₂'s gap is 2 to 4 eV too narrow. Quantum ESPRESSO gives the bands and U. TRIQS gives the orbitals and lattice sums, and w2dynamics the Monte Carlo, which TRIQS repeats. Our own scripts run the loop, fit the self-energy, and derive gaps, masses and γ.", "caveats": ["A broad band may give none, though it holds many states. The gap is found from a self-energy that is continued from imaginary frequencies, so gaps that differ by under about 0.4 eV may differ only by noise.", "Hund's coupling, the double counting and the use of a U on anions were chosen here to suit measured gaps, masses and heat capacities, perhaps including this crystal's."]}, "notes": ["DFT+DMFT of the paramagnet at 600 K, by w2dynamics and TRIQS on Quantum ESPRESSO's r²SCAN bands without spin (with a GGA's pseudopotentials). The p levels are lowered by a fixed U, from linear response in other compounds: 3 eV on Se. The d shells have U from linear response in PBEsol and J at 70% of the free atom's: 3.4 and 0.53 eV for Mo. The double counting is fixed at the bands' own d counts, which holds the shells near those, in place of the density's feedback."], "values": {"paramagnet's_state_by_DMFT_(insulator_semimetal_bad_metal_damped_metal_or_Fermi_liquid)": "insulator", "paramagnet's_gap_by_DMFT_in_eV": 1.1, "magnetic_ions'_share_of_the_states_at_the_poorer_edge_of_the_gap_by_DMFT_taken_as_0_if_there_is_no_gap_or_a_wide_band_sets_it_in_%": 0, "mass_enhancement_by_DMFT": null, "electronic_heat_capacity_coefficient_γ_by_DMFT_per_formula_unit_in_mJ/(mol_K²)": null, "paramagnet's_largest_lasting_local_moment_along_one_axis_by_DMFT_in_μB": 0, "largest_instantaneous_local_moment_along_one_axis_by_DMFT_in_μB": 1.75}, "structure": {"cell": {"a": 3.305, "c": 13.092}, "sites": [["Mo", "2c", "1/3", "2/3", 0.25], ["Se", "4f", "1/3", "2/3", 0.6234]], "relaxed_in": "r²SCAN+rVV10", "starting_structure": "a calculated one from the Materials Project"}, "notes_on_the_results": {"notes": ["The paramagnet is an insulator, with a gap of 1.1 eV, where the bands have a gap of 1.1 eV. In their nearest 0.5 eV, the main bodies of states are 73% Mo d on the filled side and 73% Mo d on the empty one. They begin 0.3 eV further apart than the gap's edges, so the few states that set it may be of another kind.", "Mo's d shell holds 4.95 electrons with its share of the bonds (4.96 in the bands), and that number fluctuates by ±1.11. Electrons in each orbital, lowest level first (x lies along a, and z at right angles to a and b): dz² 1.16; dx²−y² and dxy 1.03 × 2; dxz and dyz 0.87 × 2.", "Mo's moment is 1.75 μB at any instant, as a root mean square along one axis, and 0.00 μB of that lasts rather than being screened. Its d states peak at about −2.7, −1.4 and +1.2 eV from the middle of the gap. Peaks that lie over 1 eV away are rough, and may merge. A broad band may give none, though it holds many states. The gap is found from a self-energy that is continued from imaginary frequencies, so gaps that differ by under about 0.4 eV may differ only by noise."], "on_the_method": {"caveats": ["In their nearest 0.5 eV, the main bodies of states are 73% Mo d on the filled side and 73% Mo d on the empty one. They begin 0.3 eV further apart than the gap's edges, so the few states that set it may be of another kind."]}}, "run_times": {"this_calculation": ["Quantum ESPRESSO, DFPT@PBEsol linear-response Hubbard U with its ground state (6 atoms, 1 perturbed atom, coarse k- and q-meshes): 67 s on 16 vCPUs (Intel Xeon)."]}}